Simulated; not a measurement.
{"material": "F-43m NiMnSb(111) on P2₁/m MoTe₂(001)", "family": "joints between two conductors", "design": {"substrate": "MoTe2 P2_1/m", "film": "NiMnSb", "fit": 1}, "method": "One abrupt interface between two stoichiometric slabs in vacuum, at 0 K, with the film strained to the substrate. Indices are on the axes of each space group's standard setting. Each crystal was relaxed beforehand in r²SCAN+rVV10 in VASP. The learned potential PET-MAD ranked its faces and endings, and with D3 chose the arrangement, and but for magnetic metals and some other magnets set the film's thinning and inner displacements and each slab's far face, which DFT holds as they are. r²SCAN+rVV10 in our DFT code (PAW, 480 eV, dipole correction) relaxed up to 6 Å on each side of the interface, and the same atoms of each slab alone, for up to three pairs of endings. The values are those of the pair with the highest work of separation less the cost of its two cuts, which is the potential's less what the bare slabs gain in DFT.", "check_against_measurements": {"summary": "The works were compared with published values for 30 pairs. The 6 pairs of solid elements, whose values rest on estimated surface energies, were 0.27 J/m² off (root mean square), but the 24 of a metal on a carbide, nitride or boride, mostly measured as liquid drops and then raised by 28% (the median by which the solid metals' calculated surface energies exceed their liquids' measured surface tensions), were 1.3 J/m² too high on average, and their differences hardly beat predicting none (1.15 against 1.26 J/m²). The work functions of 41 faces, nearly all of elements, were 0.31 eV off, and 0.11 eV too low on average. Works between other compounds, and the distance, are unchecked. About a fifth of the library was added after this comparison: most of its magnets, ordered alloys and semimetals, every crystal of over 24 atoms, and those with Pr, Nd or a noble gas.", "properties": {"work of separation": {"bar": "missed, with an error in a change of 1.18 J/m², against a bar of 0.45 and 1.44 for predicting no change", "least_change_taken_as_resolved": "1.45 J/m²"}, "contact potential": {"bar": "missed, with an error in a change of 0.41 eV, against a bar of 0.30 and 0.82 for predicting no change", "least_change_taken_as_resolved": "0.45 eV"}}}, "warnings": ["r²SCAN often makes a magnetic metal's moments too large, as it may NiMnSb's.", "Nothing tests how far the two crystals would react in time, or whether this interface could be grown. Other faces, endings or oxygen contents can give very different values."], "caution": "Some of these results are doubtful; see the notes after them.", "substrate": {"formula": "MoTe2", "space_group": "P2_1/m", "lattice_lengths_A": [6.331, 3.497, 14.167], "face": "(001)", "cells_in_the_ending": 1, "outer_planes_before_relaxing": "Te, Te at 0.6 Å, Mo₂ at 2.1 Å", "on_the_relaxed_bare_face": "each element's outermost atom lies at a depth of 0.0 Å for Te and 1.9 Å for Mo", "bare_work_function_eV": 4.77}, "film": {"formula": "NiMnSb", "space_group": "F-43m", "lattice_lengths_A": [5.867, 5.867, 5.867], "face": "(111)", "cells_in_the_ending": 1, "outer_planes_before_relaxing": "Mn, Ni at 0.8 Å, Sb at 1.7 Å", "on_the_relaxed_bare_face": "each element's outermost atom lies at a depth of 0.0 Å for Mn, 0.8 Å for Ni and 1.6 Å for Sb", "note": "The lattice lengths are the unstrained crystal's, and the bare levels the strained film's.", "bare_work_function_eV": 3.95}, "fit": "3 cells of NiMnSb(111) on 2 of MoTe₂(001), with [1-21] along [010], in 44.3 Å² and 60 atoms; the film is strained by +1.7% and −2.6% in the plane and +0.5% along its normal", "values": {"work_of_separation_J_per_m2": 1.38, "shortest_distance_across_A": 2.51, "contact_potential_eV": -0.82}, "standard_errors": {}, "definitions": {"work_of_separation_J_per_m2": "The energy to part the interface into two relaxed slabs, with the film still strained.", "shortest_distance_across_A": "The shortest distance between an atom of the substrate and one of the film.", "contact_potential_eV": "The film's work function less the substrate's, on the bare faces that join."}, "search": ["the learned potential PET-MAD, with D3's dispersion, relaxed 32 placings of 2 pairs of endings, and has a work of separation of 2.01 J/m² for this one", "MoTe₂ ends, before relaxing and in one cell of its face, in Te, Te at 0.6 Å, Mo₂ at 2.1 Å", "NiMnSb ends, before relaxing and in one cell of its face, in Mn, Ni at 0.8 Å, Sb at 1.7 Å", "the potential has no spin, and was given Ti in place of Mn", "in the search, magnetic NiMnSb kept its bulk's structure throughout"], "other_endings": ["in the same DFT with MoTe₂ ending in another arrangement of the same planes, which ranks 0.00 J/m² behind: contact potential −0.82 eV and work of separation 1.38 J/m², with a bare work function of 4.77 eV for MoTe₂ and Ni–Te nearest across (its joined cell's furthest atom, of Te, moved 0.64 Å)", "another pair of endings ties with the first, in this ranking or in the potential's alone, so its values could have come first"], "bonding": "shortest distance across 2.51 Å (Ni–Te, the film's atom first); contacts within 1.17 times their covalent radii and 0.7 Å of both atoms' shortest: Ni–Te 2.3 per nm² at 2.51 Å, Mn–Te 13.5 per nm² at 2.66–3.19 Å", "magnetism": ["bulk NiMnSb is ferromagnetic, with 3.9 µB on Mn and 4.0 µB for each formula unit, which came lowest from 9 collinear starts in VASP's r²SCAN before it was relaxed, by 77 meV for each magnetic atom; longer and non-collinear orders weren't tried, and the real crystal's may differ", "in our DFT code's spheres, which differ from VASP's, its magnetic atoms nearest the interface have 3.8 to 3.9 µB on Mn, against 4.0 µB on Mn at the bare face; inside the slab they have 3.8 µB on Mn", "with spins started as in the bulk, the joined cell has 48.7 µB, and its parts 49.1"], "moments_of_the_structures_atoms_bohr_magnetons": [0.0, -0.0, -0.0, -0.0, -0.0, -0.0, -0.0, -0.0, -0.08, 0.06, -0.01, 0.0, 0.0, -0.0, -0.0, 0.0, -0.0, -0.0, 0.0, -0.01, 0.07, 0.03, -0.02, -0.0, -0.1, 0.1, 3.77, -0.05, 0.25, 3.83, -0.05, 0.18, 3.83, -0.05, 0.38, 3.88, -0.09, 0.1, 3.77, -0.05, 0.25, 3.83, -0.05, 0.2, 3.87, -0.04, 0.2, 3.76, -0.1, 0.1, 3.77, -0.05, 0.25, 3.83, -0.05, 0.2, 3.84, -0.04, 0.33, 3.91], "structure": {"cell_A": [[-6.995, 0.0, 0.0], [-3.497, -6.331, 0.0], [0.0, 0.0, 38.4]], "symbols": "Te Te Mo Mo Te Te Te Te Mo Mo Te Te Te Te Mo Mo Te Te Te Te Mo Mo Te Te Sb Ni Mn Sb Ni Mn Sb Ni Mn Sb Ni Mn Sb Ni Mn Sb Ni Mn Sb Ni Mn Sb Ni Mn Sb Ni Mn Sb Ni Mn Sb Ni Mn Sb Ni Mn", "substrate_atoms": 24, "positions_from_the_learned_potential_A": [[-6.12, -1.29, 6.71], [-4.37, -4.43, 7.28], [-4.37, -1.95, 8.66], [-6.12, -6.0, 8.86], [-6.12, -3.53, 10.21], [-4.37, -0.33, 10.81], [-4.36, -2.93, 13.66], [-9.61, -6.07, 14.16], [-6.03, -2.2, 15.59], [-4.16, -4.54, 15.82], [-4.45, -0.63, 17.2], [-6.15, -3.93, 17.54], [-2.62, -1.29, 6.71], [-7.87, -4.43, 7.28], [-7.87, -1.95, 8.66], [-9.62, -6.0, 8.86], [-2.62, -3.53, 10.21], [-0.87, -0.33, 10.81], [-7.91, -2.85, 13.77], [-6.15, -5.95, 14.35], [-2.74, -2.16, 15.68], [-8.12, -4.52, 15.83], [-0.84, -0.7, 17.16], [-2.59, -3.72, 18.03], [-7.11, -3.87, 31.69], [-5.95, -5.98, 30.84], [-1.28, -1.76, 29.99], [-5.95, -5.98, 28.29], [-1.28, -1.76, 27.44], [-7.11, -3.87, 26.59], [-8.28, -5.98, 24.88], [-7.11, -3.87, 24.03], [-5.95, -5.98, 23.18], [-7.11, -3.87, 21.48], [-5.95, -5.98, 20.63], [-8.28, -5.98, 19.78], [-3.62, -1.76, 31.69], [-2.45, -3.87, 30.84], [-8.28, -5.98, 29.99], [-2.45, -3.87, 28.29], [-8.28, -5.98, 27.44], [-3.62, -1.76, 26.59], [-4.78, -3.87, 24.88], [-3.62, -1.76, 24.03], [-2.45, -3.87, 23.18], [-3.62, -1.76, 21.48], [-2.45, -3.87, 20.63], [-4.78, -3.87, 19.78], [-3.62, -5.98, 31.69], [-5.95, -1.76, 30.84], [-4.78, -3.87, 29.99], [-5.95, -1.76, 28.29], [-4.78, -3.87, 27.44], [-3.62, -5.98, 26.59], [-1.28, -1.76, 24.88], [-3.62, -5.98, 24.03], [-5.95, -1.76, 23.18], [-3.62, -5.98, 21.48], [-5.95, -1.76, 20.63], [-1.28, -1.76, 19.78]], "relaxed_positions_A": [[-6.12, -1.29, 6.71], [-4.37, -4.43, 7.28], [-4.37, -1.95, 8.66], [-6.12, -6.0, 8.86], [-6.12, -3.53, 10.21], [-4.37, -0.33, 10.81], [-4.32, -2.94, 13.82], [-9.62, -6.13, 14.3], [-6.12, -2.3, 15.69], [-4.17, -4.57, 15.96], [-4.44, -0.71, 17.28], [-6.13, -3.97, 17.73], [-2.62, -1.29, 6.71], [-7.87, -4.43, 7.28], [-7.87, -1.95, 8.66], [-9.62, -6.0, 8.86], [-2.62, -3.53, 10.21], [-0.87, -0.33, 10.81], [-7.92, -2.95, 13.82], [-6.12, -6.04, 14.47], [-2.62, -2.22, 15.82], [-8.07, -4.59, 15.95], [-0.82, -0.7, 17.28], [-2.61, -3.83, 18.04], [-7.08, -3.86, 31.71], [-5.91, -5.97, 30.86], [-1.25, -1.75, 30.01], [-5.91, -5.97, 28.31], [-1.25, -1.75, 27.46], [-7.08, -3.86, 26.61], [-8.24, -5.97, 24.9], [-7.11, -3.86, 24.06], [-5.95, -5.97, 23.22], [-7.13, -3.87, 21.52], [-5.95, -5.97, 20.73], [-8.21, -6.05, 19.84], [-3.58, -1.75, 31.71], [-2.41, -3.86, 30.86], [-8.24, -5.97, 30.01], [-2.41, -3.86, 28.31], [-8.24, -5.97, 27.46], [-3.58, -1.75, 26.61], [-4.74, -3.86, 24.9], [-3.6, -1.76, 24.05], [-2.46, -3.87, 23.17], [-3.56, -1.77, 21.51], [-2.43, -3.86, 20.54], [-4.82, -3.91, 20.04], [-3.58, -5.97, 31.71], [-5.91, -1.75, 30.86], [-4.74, -3.86, 30.01], [-5.91, -1.75, 28.31], [-4.74, -3.86, 27.46], [-3.58, -5.97, 26.61], [-1.25, -1.75, 24.9], [-3.6, -5.97, 24.05], [-5.95, -1.76, 23.21], [-3.56, -5.97, 21.5], [-5.95, -1.76, 20.74], [-1.27, -1.64, 19.82]], "largest_force_eV_per_A": 0.058}, "notes_on_the_results": {"warnings": ["MoTe₂ has few states at its Fermi level, which its faces, strain or doping can therefore move, and it's calculated without spin–orbit coupling."]}, "run_times": ["structure search with the learned potential PET-MAD and D3 (60 atoms): 102 s on 16 vCPUs (AMD EPYC).", "r²SCAN+rVV10 relaxation of a slab in our DFT code, 5 runs (24 to 60 atoms): 39 to 1,567 s each on 16 vCPUs (AMD EPYC, Intel Xeon).", "r²SCAN+rVV10 single point of a slab in our DFT code, 2 runs (60 atoms): 738 to 933 s each on 60 vCPUs (Intel Xeon).", "r²SCAN+rVV10 single point of a slab in our DFT code, 3 runs (24 to 36 atoms): 152 to 438 s each on 16 vCPUs (Intel Xeon)."]}